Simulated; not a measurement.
{"formula": "MgNb2O6", "space_group": "Pbcn", "property": "surface energy and band edges", "of": {"face": "(1 1 0)", "termination": "O, with O at 0.50 Å and MgNb at 0.66 Å beneath it as cut"}, "method": {"name": "r²SCAN on a slab, with HSE06 for the band edges that are marked so", "program": "dft", "known_error": "In our tests on ten faces, ionisation energies were on average 0.4 eV off in HSE06 and 0.8 in r²SCAN, and up to 1.1 and 1.7 too low (MgO), and seven faces' affinities 0.3 and 0.4 eV off on average, and up to 0.9 and 1.2; the surface energy is untested."}, "notes": ["Those differ slightly, which adds to the error of any difference between the runs, and can by itself fail a check.", "The band edges are the crystal's own, and leave out the face's states in the gap.", "The cut breaks 10.4 Mg–O (2.12 Å) and 5.2 Nb–O (1.95 Å) bonds per nm², for the two new faces together.", "The slab is bare and stoichiometric. A learned potential (PET-OMat) chose its cut and starting positions, from which r²SCAN relaxed it, with its middle held. A reconstruction may have been missed.", "The remaining notes are on the crystal's structure and ground state.", "In a wide-gap oxide of Ti, V, Nb, Ta, Mo or W, the gap in r²SCAN is typically 0 to 15% below the measured edge of absorption, by our tests."], "caution": "Some of these results are doubtful; see the notes after them.", "values": {"surface_energy_J_per_m2": 1.14, "ionisation_energy_eV": 7.46, "electron_affinity_eV": 3.34, "ionisation_energy_hse06_eV": 8.21, "electron_affinity_hse06_eV": 3.01, "gap_at_face_eV": 3.82, "filled_surface_states_above_valence_top_eV": 0.29, "tensile_surface_stress_averaged_over_directions_N_per_m": -0.8, "outer_atoms_move_out_from_slab_middle_A": {"O": 0.05}}, "structure": {"cell": {"a": 14.218, "b": 5.716, "c": 5.028}, "sites": [["Mg", "4c", 0, 0.1655, 0.25], ["Nb", "8d", 0.1597, 0.3161, 0.748], ["O", "8d", 0.0793, 0.1154, 0.5904], ["O", "8d", 0.0958, 0.3948, 0.0714], ["O", "8d", 0.2444, 0.375, 0.4202]], "relaxed_in": "r²SCAN", "starting_structure": "a measured one from the Crystallography Open Database", "slab": {"atoms": 108, "thickness_A": 15.9, "surface_cell": {"a": 5.03, "b": 15.32, "gamma": 90.0}}}, "ground_state": {"method": "r²SCAN", "program": "dft", "energy_above_hull_meV_per_atom": 0, "magnetic_order": "none"}, "notes_on_the_results": {"notes": ["The surface stress isn't converged with thickness: a thinner slab gives -1.2 N/m."]}, "run_times": {"this_property": ["The learned potential PET-OMat, first guess at the structure, which DFT may not use (36 atoms): 10 s on 4 vCPUs (AMD EPYC).", "The learned potential PET-OMat, screening and relaxations of candidate slabs, 4 runs: from 2.4 min (at most 128 atoms, 1 face) to 15 min (at most 128 atoms, 11 faces) on 16 vCPUs (AMD EPYC), summing to 25 min.", "r²SCAN relaxation in a fixed cell, 6 runs (cell with vacuum): from 14 s (36 atoms, 12 k-points, 7 steps) to 78 s (108 atoms, 8 k-points, 7 steps) on 16 vCPUs, summing to 4.7 min.", "r²SCAN single point, 8 runs (cell with vacuum): from 11 s (72 atoms, 3 k-points) to 41 s (108 atoms, 8 k-points) on 16 vCPUs (AMD EPYC), summing to 3.2 min.", "r²SCAN single point, 4 runs (36 atoms): from 18 s (9 k-points, cell with vacuum) to 27 s (32 k-points) on 4 vCPUs (AMD EPYC), summing to 95 s.", "r²SCAN single point with band energies, 3 runs (cell with vacuum): from 70 s (72 atoms, 16 k-points, bands at 38 k-points) to 95 s (108 atoms, 8 k-points, bands at 18 k-points) on 16 vCPUs (AMD EPYC), summing to 4.3 min.", "r²SCAN single point with band energies (36 atoms, 18 k-points, bands at 1 k-point): 10 s on 4 vCPUs (AMD EPYC).", "HSE06 single point (36 atoms, 18 k-points): 26 s on 16 vCPUs (AMD EPYC).", "HSE06 single point, 3 runs (cell with vacuum): from 3.4 min (36 atoms, 9 k-points) to 7.3 min (72 atoms, 3 k-points) on 16 vCPUs (AMD EPYC), summing to 17 min.", "Together these used 15 vCPU-hours.", "These runs were for 3 cuts of its faces together."]}}